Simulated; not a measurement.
{"formula": "ZnTe", "space_group": "F-43m", "property": "the elastic constants, and the bulk, shear and Young's moduli", "method": {"name": "small strains, starting from the crystal as relaxed in vdW-DF3-opt2", "program": "VASP 6.6.1", "run_in": "vdW-DF3-opt2", "as_run": ["VASP strained the relaxed crystal, in vdW-DF3-opt2."], "in_general": "The cell is strained slightly along each independent direction, its atoms are relaxed, and the elastic constants are read from the stresses, in the ground state's own method and magnetic order. The moduli are Hill's means for a dense polycrystal at 0 K. They say how a perfect crystal gives at first, and nothing of when it yields or breaks. Our DFT code, VASP or ABINIT gives the forces and stresses, and our own scripts fit the constants to them. Outside our DFT code they also relax the atoms, and they correct VASP's stress for its cutoff."}, "notes": ["VASP strained the relaxed crystal, in vdW-DF3-opt2."], "structure": {"cell": {"a": 6.126}, "sites": [["Zn", "4a", 0, 0, 0], ["Te", "4c", 0.25, 0.25, 0.25]], "relaxed_in": "vdW-DF3-opt2", "starting_structure": "a measured one from the Crystallography Open Database"}, "values": {"bulk_modulus_in_GPa": 47, "shear_modulus_in_GPa": 22, "Young's_modulus_in_GPa": 58}, "notes_on_the_results": {"notes": ["Elastic constants in GPa (atoms relaxed under strains of about 1%): C₁₁ = 65.8, C₁₂ = 37.0, C₄₄ = 30.3.", "A polycrystal, by Hill's mean: bulk modulus 46.6 GPa, shear modulus 22.5 GPa, Young's modulus 58.1 GPa, Poisson's ratio 0.29."]}, "run_times": {"this_calculation": ["The learned potential PET-OMat, finite-difference Hessian to precondition DFT's relaxation, 2 runs (2 atoms): 9 s each on 4 vCPUs (AMD EPYC).", "VASP, vdW-DF3-opt2 relaxation in a fixed cell for the elastic constants, 2 runs (2 atoms, 7×7×7 k-mesh, 2 steps): 27 to 29 s each on 16 vCPUs (AMD EPYC).", "Together these used 16 vCPU-minutes."]}}